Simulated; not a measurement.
{"formula": "ZnSnN2", "space_group": "I-42d", "property": "point defect", "of": {"defect": "Al on Zn's site"}, "method": {"name": "HSE06 supercell at one k-point, with the atoms held where r²SCAN left them after a search in PBEsol, and corrected for its size", "program": "VASP 6.6.1, with our DFT code for the band gap and the permittivities, and pydefect 0.10.1 for the correction", "known_error": "Twenty donors' levels were 0.13 eV from measured ones on average, but the eight deeper than 0.1 eV were 0.3 off and the worst 1.2."}, "notes": ["Only the nearest neighbours are listed, so longer bonds may be left out.", "A shallow level's depth isn't the hybrid's own, since the model takes its mass and permittivity from the study in r²SCAN."], "caution": "Some of these results are doubtful; see the notes after them.", "structure": {"cell": {"a": 4.745, "c": 9.575}, "sites": [["Zn", "4a", 0, 0, 0], ["Sn", "4b", 0, 0, 0.5], ["N", "8d", 0.2468, 0.25, 0.125]], "relaxed_in": "r²SCAN", "starting_structure": "a calculated one from the Open Quantum Materials Database"}, "values": {"host_band_gap_eV": 1.17, "stable_charges": [1, 0], "transition_levels": [{"charges": "+1/0", "above_valence_band_eV": 1.17, "below_conduction_band_eV": 0.0, "kind": "shallow donor"}]}, "ground_state": {"method": "r²SCAN", "program": "our DFT code", "energy_above_hull_meV_per_atom": 8, "magnetic_order": "none"}, "notes_on_the_results": {"notes": ["Charges from +1 to −1 were calculated, in a supercell of 64 atoms whose images lie 9.5 Å apart. There, at one mean-value k-point, away from Γ, VASP relaxed seven defect structures with PBEsol, and then, with r²SCAN, the best at each charge that the defect held. A relaxation stops, often at its first step in the second functional, once it is predicted to gain under 4 meV more in the first or 8 meV in the second, and that gain is counted. One that runs out of steps may have up to 50 meV left. The size correction (after Kumagai and Oba) uses a static permittivity of 12.5 to 12.8 by axis, from our DFT code's perturbation theory with r²SCAN. That functional gives this crystal a direct gap of only 0.39 eV, so the permittivity is a rough one, from a coarse k-mesh that avoids the points of high symmetry.", "VASP then ran HSE06 on two of the defect's structures and on the perfect cell, with the atoms held. Those are the states that were stable in r²SCAN or might become so, and the hybrid hasn't tested any other charge. The valence-band top is the perfect cell's highest level, moved by r²SCAN's step from its k-point to the true top, and the gap of 1.2 eV is HSE06's by our DFT code. These values leave out spin–orbit coupling, which hardly changes the ground state's gap.", "As the Fermi level rises through the gap, the defect's charge goes from +1 to 0. (+1/0) is shallow: no deeper state of its electron was found, and a hydrogen-like model with a calculated band mass of 0.087 free-electron masses binds it by under 0.01 eV. No negative state was found to be stable in the gap.", "Counting from the valence-band top, the study from r²SCAN's energies, in the same gap, has (+1/0) shallow, under 0.01 eV from the conduction-band bottom by a hydrogen-like model.", "At a charge of +1, it has 4 N at 1.93 Å, where Zn had 4 N at 2.05 Å.", "In HSE06 some of the charge is in a band at a charge of 0, so that state is left out.", "At a charge of −1 the extra electrons spread widely from each of the search's usual starting structures that settled in PBEsol, whose conduction band lies too low. So two distorted starting structures were relaxed again at a k-point where that band lies 0.93 eV higher. None gave a settled structure with those electrons localised in the gap. A DX centre isn't ruled out.", "These further numbers aren't settled. A state at a charge of 0 isn't counted, since some of the charge is in a band. If it is counted, then by HSE06's own states, at +1 and 0, (+1/0) lies 0.91 eV inside the conduction band. The energy of so spread an electron depends on the cell. At its one k-point, the perfect crystal's lowest empty level lies 1.25 eV above the conduction-band bottom, and the electron gains up to 0.15 eV by exchange with itself.", "The remaining notes are on the crystal's structure and ground state.", "The crystal lies 8 meV per atom above another structure of this formula, one from the Materials Project in space group Pna2_1.", "In r²SCAN, a gap as narrow as this crystal's is often half the real one, or less."]}, "run_times": {"this_property": ["Our DFT code, r²SCAN single point (8 atoms, 75 k-points): 5 s on 4 vCPUs (AMD EPYC).", "Our DFT code, HSE06 single point (8 atoms, 147 k-points): 7.5 min on 16 vCPUs (AMD EPYC).", "Our DFT code, r²SCAN single point with band energies (8 atoms, 6×6×6 k-mesh, bands at 4 k-points): 9 s on 4 vCPUs (AMD EPYC).", "Our DFT code, r²SCAN DFPT permittivity and Born charges with their ground state (8 atoms, 75 k-points): 3.1 min on 4 vCPUs (AMD EPYC).", "Our DFT code, r²SCAN DFPT Γ-point phonons with their ground state (8 atoms, 75 k-points): 10 min on 4 vCPUs (AMD EPYC).", "pydefect, finite-size charge corrections, 7 runs: 2 to 3 s each on 4 vCPUs, summing to 16 s.", "Its runs, timed or not, include those on the perfect crystal, and the semilocal search for the defect's structures."]}}